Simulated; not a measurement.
{"material": "amorphous Ga₅₀In₅₀ oxide", "family": "amorphous oxide semiconductors", "design": {"base": "In", "second": "Ga", "second_percent": 50, "third": null, "third_percent": 0, "fourth": null, "fourth_percent": 0}, "nominal_atomic_percent": {"Ga": 20.0, "In": 20.0, "O": 60.0}, "method": "One cell of this glass, which learned potentials quenched from the melt and DFT then relaxed. One cell's values scatter about the glass's. Springs kept the hot anions from pairing. So fast a quench leaves more disorder than a real glass has, and the composition may really crystallise or unmix. VASP then calculated the cells in r²SCAN+rVV10 at one k-point, without spin. A cell counts as relaxed if no force is over 0.15 eV/Å. A learned potential proposes how the ions follow a strain or a field, and directions in which it slides are pinned. That can leave one cell's modulus a fifth too high. The moduli are Voigt's averages, an upper bound. Neighbours are counted within 1.32 times the cation's usual distance to its three nearest anions, and their means are over the cations. The mean bond length averages each kind of bond's median. The formation energy is from the elements' crystals and molecules, whose runs had their own cutoff and k-meshes, with no correction. The electrons' responses are plain r²SCAN's. The spectrum is of independent electrons on a finer mesh, with the empty bands raised by HSE06's shift. Tauc's line is fitted where α is 30,000 to 200,000 per cm, and no gap is given where it ends well below the cells' lowest transitions. The index is at 633 nm, from ε∞ in a finite field, with that spectrum's dispersion.", "check_against_measurements": {"summary": "Against measurements on dense films and bulk glasses of oxides and oxynitrides, this method's mean error, and its root-mean-square error in a change, were: density 1% low and 5% (45 cases); Young's modulus 18% low and 21% (29 cases); index 1% high and 3% (34 cases); dielectric constant κ 3% low and 37% (76 cases); Tauc gap 13% low and 23% (31 cases, and 1 with no value). Over amorphous materials of all sorts, they were 1% high and 2% for 50 bond lengths, and 1% high and 13% for 53 coordination numbers. No formation energy or thermal conductivity was compared.", "properties": {"density": {"bar": "met", "least_change_taken_as_resolved": "12%"}, "Young's modulus": {"bar": "missed, with an error in a change of 21% (23% among films), against a bar of 11% and 64% for predicting no change", "least_change_taken_as_resolved": "26%"}, "refractive index": {"bar": "missed, with an error in a change of 4.1% among films, against a bar of 3.5% and 19% for predicting no change", "least_change_taken_as_resolved": "7%"}, "dielectric constant κ": {"bar": "missed, with an error in a change of 37% (45% among films), against a bar of 15% and 90% for predicting no change", "least_change_taken_as_resolved": "57%"}, "mean bond length": {"bar": "missed, with an error in a change of 2.7% among films, against a bar of 2% and 22% for predicting no change", "least_change_taken_as_resolved": "4%"}, "mean coordination number": {"bar": "missed, with an error in a change of 13% (15% among films), against a bar of 10% and 69% for predicting no change", "least_change_taken_as_resolved": "17%"}}}, "atoms_in_the_cell": {"Ga": 20, "In": 20, "O": 60}, "density_g_per_cm3": 5.865, "youngs_modulus_gpa": 91.777, "mean_coordination": 4.875, "mean_bond_length_angstrom": 2.014, "formation_energy_ev_per_atom": -1.875, "static_dielectric_constant": 12.878, "bulk_modulus_gpa": 105.651, "shear_modulus_gpa": 33.861, "hse06_gap_between_levels_at_gamma_ev": 2.706, "failures": [], "structure_from_the_learned_potential": {"cubic_cell_side_angstrom": 10.987, "positions_angstrom": {"Ga": [[2.143, 1.461, 7.168], [5.066, 1.102, 7.884], [5.96, 8.746, 4.727], [3.814, 7.467, 3.387], [0.969, 10.347, 0.375], [0.922, 4.249, 6.158], [8.982, 4.578, 7.083], [10.739, 8.151, 5.428], [3.603, 10.632, 5.371], [2.791, 6.525, 6.121], [4.438, 7.027, 9.924], [4.629, 8.803, 7.432], [2.635, 1.504, 10.393], [6.72, 9.602, 9.728], [5.288, 4.984, 3.853], [0.797, 5.972, 3.504], [7.858, 1.269, 7.802], [9.301, 0.916, 0.38], [4.234, 9.841, 0.751], [5.724, 2.087, 4.993]], "In": [[1.391, 8.121, 8.646], [9.945, 10.021, 8.595], [8.64, 3.123, 4.095], [3.512, 1.748, 2.54], [4.545, 4.157, 7.31], [8.65, 10.447, 5.103], [6.306, 7.593, 1.642], [6.887, 0.282, 2.221], [8.339, 6.442, 3.957], [0.472, 0.989, 4.632], [7.889, 7.734, 7.415], [9.829, 8.861, 2.39], [6.654, 5.036, 9.539], [4.041, 4.586, 1.069], [5.862, 1.885, 10.54], [0.574, 3.045, 1.584], [1.832, 7.147, 0.762], [10.667, 2.629, 8.689], [10.389, 5.407, 10.737], [7.741, 3.862, 1.338]], "O": [[1.164, 6.935, 5.422], [3.085, 7.767, 7.503], [10.95, 3.457, 10.537], [2.561, 4.845, 6.85], [5.546, 3.899, 5.423], [2.681, 0.005, 0.619], [3.154, 5.82, 10.707], [8.85, 4.8, 5.288], [3.297, 8.444, 10.711], [8.781, 2.845, 7.723], [5.943, 3.082, 8.644], [8.8, 10.548, 1.592], [0.777, 9.889, 9.573], [0.709, 2.379, 6.45], [1.498, 1.764, 3.056], [6.221, 8.597, 6.538], [8.796, 8.059, 5.583], [7.666, 1.776, 0.664], [4.048, 6.252, 4.833], [4.276, 3.64, 2.922], [6.942, 1.939, 3.615], [4.081, 8.93, 4.884], [8.286, 8.82, 9.152], [10.851, 8.586, 7.292], [7.925, 5.776, 7.952], [2.695, 2.813, 0.717], [3.793, 2.193, 7.002], [6.418, 1.274, 6.528], [0.572, 5.321, 1.599], [10.547, 9.786, 4.346], [5.014, 0.775, 1.384], [10.76, 4.634, 7.603], [0.574, 8.867, 1.314], [6.391, 7.182, 3.963], [8.329, 7.471, 2.014], [8.795, 10.83, 7.079], [4.345, 0.969, 4.359], [0.508, 6.969, 10.082], [6.02, 6.648, 10.82], [0.11, 0.96, 0.719], [4.213, 1.073, 9.592], [6.191, 9.66, 0.487], [4.186, 10.557, 7.153], [6.64, 0.391, 9.017], [9.394, 0.898, 9.472], [2.133, 7.088, 2.82], [5.854, 3.836, 0.312], [1.891, 0.078, 5.892], [10.332, 7.142, 3.696], [4.985, 5.835, 8.457], [8.415, 4.934, 10.703], [7.197, 4.727, 3.164], [4.59, 8.816, 2.298], [4.795, 6.128, 2.341], [7.003, 10.042, 3.958], [0.721, 4.369, 4.359], [5.36, 8.565, 9.06], [1.533, 1.574, 8.909], [9.473, 1.352, 4.726], [9.54, 3.189, 2.224]]}}, "structure_relaxed_by_dft": {"cubic_cell_side_angstrom": 10.961, "positions_angstrom": {"Ga": [[2.138, 1.441, 7.151], [5.057, 1.094, 7.854], [5.959, 8.719, 4.726], [3.821, 7.447, 3.388], [0.97, 10.317, 0.372], [0.921, 4.235, 6.142], [8.964, 4.597, 7.069], [10.707, 8.139, 5.399], [3.585, 10.593, 5.358], [2.794, 6.5, 6.114], [4.424, 7.021, 9.895], [4.622, 8.77, 7.411], [2.603, 1.493, 10.372], [6.717, 9.582, 9.715], [5.28, 4.964, 3.843], [0.8, 5.956, 3.499], [7.84, 1.277, 7.785], [9.289, 0.944, 0.385], [4.233, 9.829, 0.764], [5.711, 2.068, 4.956]], "In": [[1.359, 8.071, 8.614], [9.946, 10.033, 8.588], [8.618, 3.127, 4.09], [3.49, 1.72, 2.522], [4.547, 4.143, 7.272], [8.609, 10.457, 5.091], [6.297, 7.569, 1.633], [6.868, 0.263, 2.196], [8.323, 6.43, 3.939], [0.46, 0.978, 4.623], [7.942, 7.761, 7.407], [9.801, 8.845, 2.382], [6.635, 5.033, 9.508], [4.006, 4.569, 1.07], [5.828, 1.884, 10.509], [0.575, 3.046, 1.592], [1.833, 7.138, 0.766], [10.642, 2.642, 8.673], [10.339, 5.403, 10.736], [7.688, 3.826, 1.341]], "O": [[1.154, 6.903, 5.421], [3.068, 7.741, 7.503], [10.93, 3.466, 10.517], [2.562, 4.814, 6.841], [5.572, 3.879, 5.413], [2.675, 0.014, 0.656], [3.137, 5.814, 10.672], [8.848, 4.817, 5.267], [3.293, 8.436, 10.709], [8.756, 2.859, 7.693], [5.939, 3.064, 8.601], [8.802, 10.536, 1.596], [0.809, 9.862, 9.536], [0.697, 2.365, 6.436], [1.489, 1.755, 3.055], [6.233, 8.567, 6.538], [8.76, 8.05, 5.535], [7.63, 1.764, 0.649], [4.057, 6.21, 4.829], [4.264, 3.608, 2.928], [6.937, 1.927, 3.573], [4.067, 8.873, 4.91], [8.305, 8.815, 9.169], [10.777, 8.538, 7.283], [7.912, 5.799, 7.944], [2.68, 2.816, 0.718], [3.786, 2.186, 6.946], [6.42, 1.23, 6.479], [0.574, 5.309, 1.608], [10.521, 9.789, 4.338], [5.001, 0.773, 1.365], [10.746, 4.645, 7.598], [0.577, 8.842, 1.323], [6.375, 7.161, 3.935], [8.323, 7.44, 1.988], [8.776, 10.789, 7.074], [4.342, 0.931, 4.32], [0.487, 6.953, 10.073], [6.015, 6.641, 10.785], [0.134, 0.977, 0.701], [4.181, 1.072, 9.56], [6.199, 9.626, 0.511], [4.165, 10.527, 7.14], [6.62, 0.393, 9.0], [9.368, 0.928, 9.446], [2.135, 7.082, 2.824], [5.814, 3.832, 0.301], [1.866, 0.049, 5.878], [10.315, 7.137, 3.674], [4.968, 5.825, 8.427], [8.379, 4.897, 10.683], [7.177, 4.719, 3.157], [4.59, 8.816, 2.322], [4.773, 6.108, 2.318], [6.983, 10.021, 3.936], [0.703, 4.338, 4.336], [5.334, 8.571, 9.055], [1.509, 1.565, 8.886], [9.444, 1.378, 4.755], [9.509, 3.156, 2.206]]}}, "run_times": ["melt and quench on the learned potential PET-MAD-S 1.6 (with VASP's single points, to correct its pressure), 6 runs (100 atoms): 2,071 to 4,594 s each on 16 vCPUs (AMD EPYC, Intel Xeon).", "r²SCAN+rVV10 relaxation in VASP, 6 runs (100 atoms): 2,910 to 10,028 s each on 16 vCPUs (AMD EPYC).", "r²SCAN response to a field in VASP, 4 runs (100 atoms): 2,251 to 3,673 s each on 16 vCPUs (AMD EPYC).", "r²SCAN+rVV10 force constants in VASP, 4 runs (100 atoms): 1,287 to 2,218 s each on 16 vCPUs (AMD EPYC).", "r²SCAN+rVV10 elastic constants in VASP, 6 runs (100 atoms): 2,018 to 4,348 s each on 16 vCPUs (AMD EPYC).", "HSE06 levels in VASP, 4 runs (100 atoms): 145 to 327 s each on 16 vCPUs (AMD EPYC).", "r²SCAN optical spectrum in VASP, 4 runs (100 atoms): 1,537 to 2,785 s each on 16 vCPUs (AMD EPYC)."]}